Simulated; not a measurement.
{"formula": "AlZrBr7", "space_group": "Pc", "property": "orbital make-up of the electronic states", "method": {"name": "r²SCAN+rVV10, with Löwdin's projections of the states", "program": "our DFT code", "known_error": "In our tests on 61 crystals, our DFT code and VASP agreed within 0.05 eV on a centre and 1 point on a share nine times in ten, but another choice of orbitals often changes a share by 10 to 60% of itself, and typically moves a centre by 0.1 eV, or by 0.3 for an early metal's d and 0.7 for a metal's p."}, "notes": ["Our DFT code projects the states on free atoms' orbitals, made orthogonal by Löwdin's method, and our own script averages over energy, so counts and shares are approximate.", "A shell's centre is the mean energy of the middle 80% of its filled states, over all its element's atoms, and its marks are the means around their 10% and 90% points. Its count includes its share of the bonds, so a formally empty shell has one too.", "Energies are from the valence-band top, and states are counted down to −17 eV. A shell may have gaps between its marks, so its centre is a mean and needn't be a level. Weight in a distant band can pull a mark far out, and the centre too.", "The shares of the highest filled and the lowest empty state are means over any states that are degenerate with them. Those within 0.3 eV can differ, since a flatter band nearby can outweigh that state.", "The rest of the states lies in shells that aren't named, such as most elements' outer s, or in no orbital, as between the atoms. Most metals' empty p shells aren't projected on, so their neighbours' counts and shares take in part of that weight.", "These states are calculated without spin–orbit coupling, which would split Br 4p.", "The remaining notes are on the crystal's structure and ground state.", "The gap of a halide in r²SCAN+rVV10 is typically 25 to 35% too narrow, by our tests."], "caution": "The crystal's structure or ground state is in some doubt; see the notes after the results.", "structure": {"cell": {"a": 6.738, "b": 6.23, "c": 15.301, "beta": 89.45}, "sites": [["Al", "2a", 0, -0.1019, 0], ["Zr", "2a", 0.2096, 0.3102, 0.1502], ["Br", "2a", 0.0161, 0.4753, 0.503], ["Br", "2a", 0.0093, 0.4662, 0.7515], ["Br", "2a", 0.3191, 0.0494, 1.0041], ["Br", "2a", 0.3538, 0.0487, 0.2539], ["Br", "2a", 0.5053, 0.4613, 0.6204], ["Br", "2a", 0.8219, -0.0059, 0.8832], ["Br", "2a", 0.868, 0.0443, 0.1292]], "relaxed_in": "r²SCAN+rVV10", "starting_structure": "a calculated one from the Open Quantum Materials Database"}, "values": {"filled_shells": {"Al 3p": {"electrons_per_atom": 1.5, "centre_eV": null, "lower_mark_eV": null, "upper_mark_eV": -1.6}, "Zr 4d": {"electrons_per_atom": 2.5, "centre_eV": null, "lower_mark_eV": null, "upper_mark_eV": -0.8}, "Br 4p": {"electrons_per_atom": 5.3, "centre_eV": -1.45, "lower_mark_eV": -3.2, "upper_mark_eV": -0.2}}, "shares_within_0.3_eV_of_the_valence_band_top_percent": {"Br 4p": 98, "Zr 4d": 1, "the rest": 1}, "shares_within_0.3_eV_of_the_conduction_band_bottom_percent": {"Zr 4d": 75, "Br 4p": 20, "the rest": 4}, "shares_of_the_highest_filled_state_percent": {"Br 4p": 99, "the rest": 1}, "shares_of_the_lowest_empty_state_percent": {"Zr 4d": 76, "Br 4p": 18, "Al 3p": 1, "the rest": 6}}, "ground_state": {"method": "r²SCAN+rVV10", "program": "our DFT code", "energy_above_hull_meV_per_atom": 34, "magnetic_order": "none"}, "notes_on_the_results": {"notes": ["Part of Al 3p lies far down, among the s bands, which pull its lower mark down to −14.3 eV, and can pull its centre too, which comes out at −6.68 eV, so neither is given as a value.", "Part of Zr 4d lies far down, among the s bands, which pull its lower mark down to −8.9 eV, and can pull its centre too, which comes out at −2.15 eV, so neither is given as a value.", "The remaining notes are on the crystal's structure and ground state.", "The crystal's relaxation moved far from the starting structure."]}, "run_times": {"this_property": ["Our DFT code, r²SCAN+rVV10 single point with density of states (18 atoms, 48 k-points, 324-point k-mesh for the density of states): 2.0 min on 16 vCPUs (Intel Xeon)."]}}